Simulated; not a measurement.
{"formula": "Li3BS3", "space_group": "Pnma", "property": "point defect", "of": {"defect": "Li vacancy", "site": ["Li", "8d", 0.17, 0.5095, 0.6039]}, "method": {"name": "HSE06 supercell at one k-point, with the atoms held where r²SCAN left them after a search in PBEsol, and corrected for its size", "program": "VASP 6.6.1, with our DFT code for the band gap and the permittivities, and pydefect 0.10.1 for the correction", "known_error": "This sort of defect wasn't checked systematically, but donors' levels deeper than 0.1 eV were 0.3 eV from measured ones on average, and anion vacancies' 0.5 eV; it binds localised holes less deeply than our study in r²SCAN, by up to 2 eV in the widest gaps."}, "notes": ["The remaining notes are on the crystal's structure and ground state.", "The gap in r²SCAN is typically 20 to 30% too narrow, by our tests."], "caution": "Some of these results are doubtful; see the notes after them.", "values": {"host_band_gap_eV": 4.13, "stable_charges": [0, -1], "further_charges_may_be_stable": true, "transition_levels": [{"charges": "0/-1", "above_valence_band_eV": 0.74, "below_conduction_band_eV": 3.39}]}, "structure": {"cell": {"a": 8.117, "b": 10.099, "c": 6.164}, "sites": [["Li", "4c", 0.0045, 0.25, 0.0479], ["Li", "8d", 0.17, 0.5095, 0.6039], ["B", "4c", 0.3809, 0.25, 0.8824], ["S", "4c", 0.2976, 0.25, 0.1584], ["S", "8d", 0.078, 0.5939, 0.2417]], "relaxed_in": "r²SCAN", "starting_structure": "a measured one from the Crystallography Open Database"}, "ground_state": {"method": "r²SCAN", "program": "our DFT code", "energy_above_hull_meV_per_atom": 0, "magnetic_order": "none"}, "notes_on_the_results": {"notes": ["Charges from +1 to −1 were calculated, in a supercell of 56 atoms whose images lie 10.2 Å apart. There, at one mean-value k-point, away from Γ, VASP relaxed eight defect structures with PBEsol, and then, with r²SCAN, the best at each charge that the defect held. A relaxation stops, often at its first step in the second functional, once it is predicted to gain under 4 meV more in the first or 8 meV in the second, and that gain is counted. One that runs out of steps may have up to 50 meV left. The size correction (after Kumagai and Oba) uses a static permittivity of 5.4 to 7.3 by axis. Of two sites it is on the one that is lowest at a charge of −1, by 0.14 eV in PBEsol. Its other charges were started only there, and on another site its levels may differ.", "VASP then ran HSE06 on two of the defect's structures and on the perfect cell, with the atoms held. Those are the states that were stable in r²SCAN or might become so, and the hybrid hasn't tested any other charge. The valence-band top is the perfect cell's highest level, moved by r²SCAN's step from its k-point to the true top, and the gap of 4.1 eV is HSE06's by our DFT code.", "As the Fermi level rises through the gap, the defect's charge goes from 0 to −1. (0/−1) lies 0.74 eV above the valence-band top and 3.39 eV below the conduction-band bottom. No positive state was found to be stable in the gap (but no starting structure put a second hole into the first one's distortion).", "Counting from the valence-band top, the study from r²SCAN's energies, in the same gap, has (0/−1) at 1.40 eV. That study's energy at a charge of 0 isn't plain r²SCAN's, whose self-interaction tends to spread a carrier. The trapped hole's energy is taken from its orbital, as calculated in the same structure without that carrier.", "At a charge of −1, its 4 nearest S (at first 2.45 to 2.50 Å away) move about 0.1 Å outwards, and its nearest B (at first 2.82 Å away) moves about 0.05 Å outwards. At a charge of 0, with one unpaired electron and 88% of the atoms' spin on two S, its 4 nearest S (at first 2.45 to 2.50 Å away) move about 0.1 Å outwards, and its nearest B (at first 2.82 Å away) moves by under 0.05 Å on average.", "With self-interaction taken out, the study in r²SCAN traps a hole 1.40 eV from the valence-band top, at a charge of 0. Methods can differ by half an eV or more on such a carrier, even on one structure.", "HSE06 often makes so wide a gap too narrow, by a few tenths of an eV or, in the widest, by over 2 eV, so levels may lie further from one edge or both than is given, and one just inside the true gap may be missed.", "The remaining notes are on the crystal's structure and ground state.", "Only estimates put some other structures of this formula higher, so one may still be lower. They rest partly on a stored DFT result in ABINIT's r²SCAN, shifted by a fit to the scale of our DFT code's r²SCAN, and partly on a structure that a learned potential relaxed, and DFT didn't."]}, "run_times": {"this_property": ["Our DFT code, r²SCAN single point (28 atoms, 24 k-points): 9 s on 4 vCPUs (AMD EPYC).", "Our DFT code, HSE06 single point with band energies (28 atoms, 12 k-points, bands at 4 k-points): 93 s on 16 vCPUs (AMD EPYC).", "Our DFT code, r²SCAN single point with band energies (28 atoms, 54 k-points, bands at 4 k-points): 5 s on 16 vCPUs (AMD EPYC).", "Our DFT code, r²SCAN DFPT Γ-point phonons, permittivity and Born charges with their ground state (28 atoms, 24 k-points, further k-points of its own for the field's response): 48 s on 16 vCPUs (AMD EPYC).", "pydefect, finite-size charge corrections, 19 runs: 2 to 9 s each on 4 vCPUs (AMD EPYC), summing to 1.7 min.", "Its runs, timed or not, include those on the perfect crystal, and the semilocal search for the defect's structures."]}}